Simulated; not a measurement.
{"formula": "Na6Sn2S7", "space_group": "C2/c", "property": "elastic stiffness", "method": {"name": "r²SCAN, from the stresses under strains of about 1% with the atoms relaxed, at 0 K", "program": "dft", "known_error": "In our tests of r²SCAN on semiconductors and insulators without moments, the bulk modulus was typically 6% from the measured one (167 crystals), and the shear modulus 4%, mostly too high (57)."}, "notes": ["The constants are the independent ones, in Voigt's notation, with x along a and y in the plane of a and b.", "The first three moduli are a polycrystal's, as Hill's means of Reuss's and Voigt's bounds, and they give the sound speeds and the Debye temperature. The hydrostatic bulk modulus is a single crystal's, in the limit of zero pressure. The minimum conductivity is Cahill's estimate of what vibrations alone would carry in the same solid fully disordered, at high temperature, and isn't the crystal's.", "An elastically stable crystal can still have unstable vibrations.", "The values leave out spin–orbit coupling.", "The remaining notes are on the crystal's structure and ground state.", "The gap in r²SCAN is typically 20 to 30% too narrow, by our tests."], "structure": {"cell": {"a": 9.38, "b": 10.741, "c": 15.234, "beta": 105.42}, "sites": [["Na", "4a", 0, 0, 0], ["Na", "4e", 0, 0.0689, 0.25], ["Na", "8f", 0.1004, 0.3565, 0.5742], ["Na", "8f", 0.2237, 0.2287, 0.8631], ["Sn", "8f", 0.159, 0.4118, 0.3644], ["S", "4e", 0, 0.5466, 0.25], ["S", "8f", 0.0408, 0.2294, 0.3966], ["S", "8f", 0.1216, 0.1341, 0.679], ["S", "8f", 0.2029, 0.4376, 0.9845]], "relaxed_in": "r²SCAN", "starting_structure": "a measured one from the Crystallography Open Database"}, "values": {"bulk_modulus_GPa": 24.9, "shear_modulus_GPa": 9.9, "young_modulus_GPa": 26.3, "poisson_ratio": 0.32, "elastically_stable": true, "elastic_constants_GPa": {"C11": 30.4, "C12": 17.4, "C13": 20.9, "C22": 51.1, "C23": 16.9, "C33": 36.1, "C44": 13.5, "C55": 15.2, "C66": 7.1, "C15": -3.6, "C25": -2.3, "C35": 1.1, "C46": -4.3}, "density_g_per_cm3": 2.69, "hydrostatic_bulk_modulus_GPa": 24.4, "bulk_modulus_bounds_GPa": [24.4, 25.3], "shear_modulus_bounds_GPa": [8.5, 11.3], "universal_anisotropy_index": 1.7, "bulk_over_shear_modulus": 2.5, "young_moduli_along_x_y_z_GPa": [16.0, 39.9, 20.3], "linear_compressibilities_along_x_y_z_per_TPa": [20.5, 9.05, 11.4], "longitudinal_sound_speed_km_per_s": 3.76, "transverse_sound_speed_km_per_s": 1.92, "mean_sound_speed_km_per_s": 2.15, "debye_temperature_K": 220, "minimum_lattice_thermal_conductivity_W_per_m_K": 0.5}, "ground_state": {"method": "r²SCAN", "program": "dft", "energy_above_hull_meV_per_atom": 17, "magnetic_order": "none"}, "run_times": {"this_property": ["r²SCAN relaxation in a fixed cell for the elastic constants, 9 runs (30 atoms, 24 k-points): from 24 s (4 steps) to 60 s (6 steps) on 16 vCPUs (AMD EPYC), summing to 5.2 min."]}}